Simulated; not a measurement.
{"formula": "SrHgO2", "space_group": "R-3m", "property": "elastic stiffness", "method": {"name": "r²SCAN, from the stresses under strains of about 1% with the atoms relaxed, at 0 K", "program": "dft", "known_error": "In our tests of r²SCAN on semiconductors and insulators without moments, the bulk modulus was typically 6% from the measured one (167 crystals), and the shear modulus 4%, mostly too high (57)."}, "notes": ["The constants are the independent ones, in Voigt's notation, with x along a and y in the plane of a and b.", "The first three moduli are a polycrystal's, as Hill's means of Reuss's and Voigt's bounds, and they give the sound speeds and the Debye temperature. The hydrostatic bulk modulus is a single crystal's, in the limit of zero pressure. The minimum conductivity is Cahill's estimate of what vibrations alone would carry in the same solid fully disordered, at high temperature, and isn't the crystal's.", "An elastically stable crystal can still have unstable vibrations.", "The values leave out spin–orbit coupling.", "The remaining notes are on the crystal's structure and ground state.", "A measured crystal that otherwise matches it is reported with a distortion to a lower symmetry, which the calculated one lacks.", "The gap in r²SCAN is typically 20 to 30% too narrow, by our tests."], "caution": "Some of these results are doubtful; see the notes after them.", "structure": {"cell": {"a": 3.833, "c": 19.06}, "sites": [["Sr", "3a", 0, 0, 0], ["Hg", "3b", 0, 0, 0.5], ["O", "6c", 0, 0, 0.3969]], "relaxed_in": "r²SCAN", "starting_structure": "a calculated one from the Materials Project"}, "values": {"bulk_modulus_GPa": 63.2, "shear_modulus_GPa": 13.8, "young_modulus_GPa": 38.5, "poisson_ratio": 0.4, "elastically_stable": true, "elastic_constants_GPa": {"C11": 79.3, "C12": 34.2, "C13": 51.0, "C33": 197, "C44": 3.4, "C14": -1.6}, "density_g_per_cm3": 6.58, "hydrostatic_bulk_modulus_GPa": 56.5, "bulk_modulus_bounds_GPa": [56.5, 69.8], "shear_modulus_bounds_GPa": [7.0, 20.5], "universal_anisotropy_index": 9.9, "bulk_over_shear_modulus": 4.59, "young_moduli_along_x_y_z_GPa": [58.1, 58.1, 152], "linear_compressibilities_along_x_y_z_per_TPa": [8.51, 8.51, 0.67], "longitudinal_sound_speed_km_per_s": 3.52, "transverse_sound_speed_km_per_s": 1.45, "mean_sound_speed_km_per_s": 1.64, "debye_temperature_K": 179, "minimum_lattice_thermal_conductivity_W_per_m_K": 0.48}, "ground_state": {"method": "r²SCAN", "program": "dft", "energy_above_hull_meV_per_atom": 0, "magnetic_order": "none"}, "notes_on_the_results": {"notes": ["The crystal is so anisotropic that its polycrystal's shear modulus, and what follows from that, is only a rough guide."]}, "run_times": {"this_property": ["r²SCAN relaxation in a fixed cell for the elastic constants, 5 runs (4 atoms, 256 k-points): from 6 s (2 steps) to 12 s (3 steps) on 4 vCPUs (AMD EPYC), summing to 45 s."]}}